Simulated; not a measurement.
{"formula": "SrMnTi(PO4)3", "space_group": "Cc", "property": "dielectric response", "method": {"name": "r²SCAN+U (U = 1.7 eV on Mn and 1.4 eV on Ti) finite displacements for the vibrations and the Born charges, by forces and Berry phases, and HSE06 perturbation theory for the electronic permittivity, at 0 K, in its magnetic order", "program": "dft", "known_error": "In our tests of this method on magnetic insulators in which HSE06 gave a value, most of them with a U, the electronic permittivity was typically 5% from the measured one (12 crystals, whose mean errors reached 10%), and the static one typically 7% (15, many measured at room temperature, whose mean errors reached 21%)."}, "notes": ["Perturbation theory here doesn't take r²SCAN with spin, so the electronic permittivity is HSE06's, on the same structure.", "The indices and the reflectance, at normal incidence, hold well below the gap and above the vibrations, and the polarisability is by Clausius and Mossotti's relation. A single permittivity is a mean over directions, and the single index and the reflectance follow from the mean electronic permittivity. The principal indices are listed lowest first, and the birefringence is their spread.", "Tensors have x along a and y in the plane of a and b, and a Born tensor is that of the atom at its site's listed position, with a row for each direction of the field. An element's sites are numbered in the structure's order.", "The listed frequencies are harmonic, at Γ and transverse, with each degenerate set given once. Stability away from Γ wasn't calculated.", "The remaining notes are on the crystal's structure and ground state.", "In our tests on oxides, the gap in r²SCAN with a U missed measured ones by 0.5 eV on average, and was about as often too wide as too narrow.", "r²SCAN+U can choose the wrong magnetic order, or give one to a crystal that really has none.", "With a U, an order of the d orbitals can distort a crystal far more than it really does."], "caution": "Some of these results are doubtful; see the notes after them.", "values": {"static_permittivity": null, "electronic_permittivity": 3.2, "ionic_permittivity": null, "refractive_index": 1.79, "principal_refractive_indices": [1.761, 1.787, 1.816], "birefringence": 0.055, "reflectance_below_the_gap": 0.08, "electronic_polarisability_Å3_per_formula_unit": 23.7, "static_permittivity_tensor": null, "electronic_permittivity_tensor": [[3.12, 0, 0.06], [0, 3.19, 0], [0.06, 0, 3.28]], "born_charges_e": [{"site": "Sr", "mean": 2.63, "tensor": [[2.28, 0, 0.02], [0.19, 2.43, 0.13], [-0.05, -0.14, 3.19]]}, {"site": "Mn", "mean": 3.66, "tensor": [[3.4, -0.27, 0.31], [-0.02, 3.72, 0.27], [0.25, 0.24, 3.87]]}, {"site": "Ti", "mean": 5.88, "tensor": [[5.8, -0.03, 0.08], [0.25, 5.68, 0.27], [-0.13, -0.03, 6.16]]}, {"site": "P1", "mean": 4.32, "tensor": [[4.63, 0.22, 0.71], [0.14, 4.61, 0.42], [1.03, -0.72, 3.73]]}, {"site": "P2", "mean": 4.31, "tensor": [[3.95, -0.31, -0.33], [-0.92, 4.59, 0.15], [-0.07, 0.45, 4.39]]}, {"site": "P3", "mean": 4.39, "tensor": [[4.58, -0.45, -0.34], [-0.08, 4.53, 0.51], [0.27, 0.82, 4.07]]}, {"site": "O1", "mean": -2.3, "tensor": [[-3.26, 0.93, -0.85], [0.91, -1.52, 0.33], [-1.13, 0.54, -2.13]]}, {"site": "O2", "mean": -1.74, "tensor": [[-1.76, -0.35, 0.55], [-0.36, -1.52, 0.21], [0.51, 0.3, -1.94]]}, {"site": "O3", "mean": -2.11, "tensor": [[-1.08, 0.46, 0.09], [0.26, -3.52, -0.59], [0.01, -1.04, -1.71]]}, {"site": "O4", "mean": -1.87, "tensor": [[-1.01, -0.06, -0.04], [-0.39, -2.36, -1.28], [-0.24, -1.07, -2.26]]}, {"site": "O5", "mean": -1.92, "tensor": [[-2.16, -0.82, 0.21], [-0.82, -1.96, 0.18], [0.29, 0.22, -1.64]]}, {"site": "O6", "mean": -2.27, "tensor": [[-2.73, -0.96, -1.73], [-0.92, -1.58, -1.01], [-1.47, -0.75, -2.49]]}, {"site": "O7", "mean": -1.87, "tensor": [[-1.96, 0.66, -1.01], [0.3, -1.34, 0.53], [-0.9, 0.68, -2.3]]}, {"site": "O8", "mean": -2.22, "tensor": [[-1.1, -0.38, 0.24], [-0.21, -2.8, 1.51], [0, 1.68, -2.76]]}, {"site": "O9", "mean": -2.34, "tensor": [[-2.82, 1.25, 0.78], [1.58, -2.21, -0.72], [0.92, -0.68, -2.0]]}, {"site": "O10", "mean": -2.29, "tensor": [[-1.2, -0.51, 0.24], [-0.41, -3.65, 0.97], [0.19, 1.13, -2.02]]}, {"site": "O11", "mean": -2.2, "tensor": [[-2.47, 0.89, 1.44], [0.88, -1.67, -0.91], [1.24, -0.78, -2.46]]}, {"site": "O12", "mean": -2.07, "tensor": [[-3.09, -0.85, -0.37], [-0.76, -1.42, -0.33], [-0.72, -0.51, -1.7]]}], "infrared_active_frequencies_cm-1": [10, 56, 58, 74, 79, 83, 85, 105, 112, 120, 125, 135, 138, 158, 160, 162, 165, 169, 176, 178, 184, 185, 192, 195, 196, 197, 205, 208, 222, 222, 238, 239, 247, 251, 260, 264, 269, 270, 276, 292, 296, 296, 310, 314, 340, 341, 346, 349, 353, 361, 368, 372, 375, 408, 412, 418, 421, 427, 439, 452, 453, 467, 467, 519, 523, 532, 533, 540, 542, 548, 550, 554, 567, 573, 577, 627, 639, 640, 658, 672, 685, 915, 927, 944, 948, 967, 976, 979, 996, 1004, 1007, 1018, 1022, 1056, 1062, 1067, 1070, 1076, 1093, 1095, 1119, 1130, 1161, 1185, 1194], "permittivity_that_each_adds": null, "other_optical_frequencies_cm-1": [], "highest_polar_longitudinal_frequency_cm-1": 1245}, "structure": {"cell": {"a": 14.867, "b": 8.398, "c": 9.18, "beta": 124.82}, "sites": [["Sr", "4a", 0, 0.2334, 0], ["Mn", "4a", 0.1446, 0.2468, 0.4444], ["Ti", "4a", 0.3552, 0.252, 0.0457], ["P", "4a", 0.1045, 0.1011, 0.7425], ["P", "4a", 0.2488, 0.4642, 0.2337], ["P", "4a", 0.3941, 0.1044, 0.7477], ["O", "4a", 0.0102, 0.1908, 0.7318], ["O", "4a", 0.0926, 0.1016, 0.5683], ["O", "4a", 0.099, 0.0743, 0.2819], ["O", "4a", 0.1685, 0.4302, 0.576], ["O", "4a", 0.18, 0.3467, 0.2548], ["O", "4a", 0.2099, 0.1791, 0.8981], ["O", "4a", 0.2953, 0.1836, 0.5873], ["O", "4a", 0.3267, 0.4392, 0.9067], ["O", "4a", 0.3279, 0.376, 0.2028], ["O", "4a", 0.391, 0.0781, 0.2242], ["O", "4a", 0.4012, 0.1311, 0.921], ["O", "4a", 0.4947, 0.172, 0.7621]], "relaxed_in": "r²SCAN+U (U = 1.7 eV on Mn and 1.4 eV on Ti)", "starting_structure": "a guess, made by putting other elements into a known structure and scaling its cell"}, "ground_state": {"method": "r²SCAN+U", "program": "dft", "energy_above_hull_meV_per_atom": 21, "magnetic_order": "ferromagnetic"}, "notes_on_the_results": {"notes": ["The static permittivity is too unsure to count as a result. A polar vibration, at 10 cm⁻¹, is too near zero to tell whether the crystal would distort, since for such a vibration a real frequency under 32 cm⁻¹ can't be told from an imaginary one. As calculated, the static permittivity would be 15.0 along b, and from 10.7 to 12.2 in the plane of a and c, with a mean of 12.7. The polar vibrations' mean frequency, weighted by what each adds and taken over inverse squares, is only roughly 51 cm⁻¹.", "The lowest optical vibration's kinetic energy is 97% O, and the highest one's 66% O and 34% P.", "The stiffness against its softest strain is too small, or too uncertain, to tell whether the structure is mechanically stable.", "Where the gap without exact exchange is narrow or closed, as it is here, HSE06's electronic permittivity can be far off.", "For comparison, the crystal was relaxed again and calculated wholly in PBEsol, with a U of 3.9 eV on Mn. Its volume there is 0.2% larger. Its gap on the k-mesh is then 1.01 eV. That gives a mean electronic permittivity of 3.99 and a static one of 14.3, with the lowest vibration at 33 cm⁻¹. That relaxation, and any run in PBEsol with phonons or Berry phases, count in this record's times, but not in its values.", "The remaining notes are on the crystal's structure and ground state.", "The crystal's relaxation began in space group R3c with 36 atoms in the primitive cell, and didn't keep that symmetry.", "The gap depends on the magnetic order: on the k-points of the final runs in r²SCAN+U, an order with opposed spins at +3.5 meV per Mn has a gap about 0.4 eV wider than the given order's."]}, "run_times": {"this_property": ["r²SCAN+U finite-difference Γ-point phonons with their ground state, 2 runs (36 atoms, spin-polarised): 75 min (48 k-points) and 4.4 h (192 k-points) on 16 vCPUs (Intel Xeon).", "r²SCAN+U single point with Berry-phase polarisation, 109 runs (36 atoms, 5×5×5 k-mesh, spin-polarised): 52 s to 5.6 min each on 16 vCPUs, summing to 4.8 h.", "HSE06 single point (36 atoms, 24 k-points, spin-polarised): 33 min on 16 vCPUs (Intel Xeon).", "HSE06 DFPT permittivity and Born charges with their ground state (36 atoms, 24 k-points, further k-points of its own for the field's response, spin-polarised): 31 min on 32 vCPUs (Intel Xeon).", "PBEsol+U single point, 3 runs (36 atoms, spin-polarised): from 13 s (3×3×3 k-mesh) to 78 s (96 k-points) on 16 vCPUs, summing to 1.9 min.", "PBEsol+U search for the lowest filling of the orbitals (36 atoms, 9 k-points, spin-polarised, light settings): 43 s on 4 vCPUs (Intel Xeon).", "PBEsol+U relaxation (36 atoms, 3×3×3 k-mesh, spin-polarised, 7 steps): 66 s on 16 vCPUs (Intel Xeon).", "PBEsol+U single point with band energies, 2 runs (36 atoms, 96 k-points, spin-polarised): 37 s (bands at 5 k-points) and 2.6 min (bands at 65 k-points) on 16 vCPUs.", "PBEsol+U DFPT Γ-point phonons, permittivity and Born charges with their ground state (36 atoms, 48 k-points, further k-points of its own for the field's response, spin-polarised): 31 min on 16 vCPUs (Intel Xeon).", "Together these used 203 vCPU-hours."]}}